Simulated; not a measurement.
{"formula": "HgCd2O3", "space_group": "R-3m", "property": "self-trapping of a carrier as a small polaron", "of": {"carrier": "electron"}, "method": {"name": "r²SCAN supercell at one k-point, searched from several distortions in PBEsol, with the carrier's self-interaction avoided by taking its energy from an orbital of the distorted, neutral cell and its forces from a run with a twentieth of it", "program": "VASP 6.6.1, with our DFT code for the permittivities", "known_error": "In 34 cases in oxides and halides, of which only three were free holes, it agreed with measurement on whether a carrier traps itself."}, "notes": ["A starting distortion around a single atom was calculated for Hg, and for no other element.", "The values leave out spin–orbit coupling.", "The remaining notes are on the crystal's structure and ground state.", "The gap of an oxide of Zn, Cd, In or tetravalent Sn in r²SCAN is often half the real one."], "structure": {"cell": {"a": 3.42, "c": 26.827}, "sites": [["Hg", "3a", 0, 0, 0], ["Cd", "6c", 0, 0, 0.2161], ["O", "3b", 0, 0, 0.5], ["O", "6c", 0, 0, 0.0736]], "relaxed_in": "r²SCAN", "starting_structure": "a calculated one from the Alexandria database"}, "values": {"trapping_energy_eV": 0.0}, "ground_state": {"method": "r²SCAN", "program": "our DFT code", "energy_above_hull_meV_per_atom": 7, "magnetic_order": "none"}, "notes_on_the_results": {"notes": ["The supercell has 54 atoms, and its images lie 10.3 Å apart. In that cell, at one mean-value k-point, away from Γ, VASP relaxed two starting distortions with PBEsol, in which none bound the electron, and then the likeliest of them with r²SCAN. In r²SCAN, at that k-point, the undistorted cell's lowest empty orbital is 53% on O, 23% on Cd and 23% on Hg, counting only what lies within spheres about the atoms, which would miss much of it if it is s-like.", "No self-trapped electron was found. From the likeliest starting structure it spread too far to count as localised in both functionals, even when the forces that it exerts on the atoms were artificially increased. So the trapping energy is given as 0. A large polaron, wider than the cell, isn't ruled out."]}, "run_times": {"this_property": ["Our DFT code, r²SCAN single point (6 atoms, 98 k-points): 15 s on 4 vCPUs (Intel Xeon).", "Our DFT code, r²SCAN DFPT Γ-point phonons, permittivity and Born charges with their ground state (6 atoms, 512 k-points, 1,352-point k-mesh for the density and further k-points of its own for the field's response): 15 min on 4 vCPUs (Intel Xeon Platinum 8488C)."]}}